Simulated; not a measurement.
{"conductor": "Nb (bcc)", "space_group": "Im-3m (229)", "shape": "a free-standing (100) film", "atoms_in_the_bare_cut's_repeat": "Nb18", "nominal_thickness_nm_at_r²SCAN's_lattice": 2.99, "series": ["The (100) films of Nb (bcc)", "Conductors' bare films of about 3 nm in thickness"], "about": "The ballistic conductance counts the channels that are open along the current, with the atoms at rest. It's the most that this perfect periodic structure could pass, with ideal contacts, and isn't a resistivity: a real line conducts far less once it's longer than a mean free path, and roughness can scatter its surface's states most.", "method": "Plane-wave PAW DFT in VASP, in r²SCAN, PBEsol, RPBE and PBEsol+SOC, at 450 eV, with the datasets Nb_pv, about 15 Å of vacuum and no dipole correction. The structure is r²SCAN's, and in PBEsol and RPBE it's scaled evenly to that method's own bulk volume, without being relaxed again. PBEsol+SOC adds spin–orbit coupling to PBEsol's converged potential, without further self-consistency. The self-consistent run, which gives the work function, has a Gaussian smearing of 0.06 eV, and k-points that span 60 Å or more. In its fixed potential we took the bands and their slopes at 105 k-points in r²SCAN. Our own script then continued each level linearly across its cell of that mesh, found the chemical potential at 300 K, and averaged the number of open channels over the electrons' energies. The bulk's values are calculated likewise, along the same direction. The nominal thickness is that of a layer that holds the conductor's atoms at the bulk's mean volume for an atom. The excess energy is at 0 K, over as much of the bulk crystal as its atoms make. 1 fΩ m² is 10⁻¹⁵ Ω m², and one quantum is 77.5 µS.", "structure_found_by": "It's a flat cut through the crystal. It keeps r²SCAN's bulk lattice along its plane, in the shortest repeat. PBEsol relaxed all its atoms, both as cut and from a shaken start with no symmetry. The shaken one ended no lower, to within 7 meV, so r²SCAN then relaxed the other. Longer repeats and other packings weren't searched, so it needn't be the lowest form, and a real film might reconstruct or break up. r²SCAN's relaxation has 0.1 eV of smearing, and k-points that span 40 Å or more. With those it also tried a start with parallel moments and one with mixed signs. No moment of 0.1 μB stayed that lowers the cell by 3 meV, so the final runs start with no spin.", "tests": "Our sums gave free electrons' exact conductance within 1% in one, two and three dimensions, but they can miscount at a node or a small gap, usually upwards, unless the mesh there is very fine. Several metals' bulk conductances are within about 1% of those that a second code, our DFT code, gave by another method, and CoSi's and CuAl2's within 3%. A finer mesh moved most tested bulks' by at most about 1%. In seven films, of Cu, Ru, Mo, NiAl, MoP, CoSi and NbAs, a cutoff of 600 eV, 5 Å more vacuum, denser k-points or a finer mesh for the bands moved r²SCAN's conductance by at most 1.1%, its excess energy by 0.4% and its work function by 0.03 eV (0.7%). ", "lab_check": "The conductance hasn't been checked against measurements. The work functions missed our check, on 24 clean faces of ten elements, in films of 1.5 nm or more, against Derry, Kern and Worth's recommended values (as arXiv:1902.07811 quotes them). On average r²SCAN's were 0.28 eV (5.9%) off, PBEsol's 0.20 eV (4.2%) and RPBE's 0.41 eV (8.7%), mostly too low, where our mark was 5%. Their changes between faces were 38 to 43% off, against a mark of 35%, though about 89% had the right sign.", "results": {"r²SCAN": {"ballistic_conductance_along": {"[001]": {"in_quanta_of_2e2_over_h_per_nm_of_width": 55.2, "per_area_of_the_cross_section_per_fOhm_m2": 1.43, "the_bulk's_per_fOhm_m2": 1.91, "over_the_bulk's": 0.75, "quanta_with_the_chemical_potential_shifted_by_eV": {"-0.2": 63.3, "-0.1": 58.1, "+0.1": 50.7, "+0.2": 42.6}, "conductivity_over_the_bulk's_if_all_states_had_one_lifetime": 0.631}, "[011]": {"in_quanta_of_2e2_over_h_per_nm_of_width": 51.6, "per_area_of_the_cross_section_per_fOhm_m2": 1.34, "the_bulk's_per_fOhm_m2": 1.85, "over_the_bulk's": 0.725, "quanta_with_the_chemical_potential_shifted_by_eV": {"-0.2": 58.9, "-0.1": 54.3, "+0.1": 47.7, "+0.2": 40.0}, "conductivity_over_the_bulk's_if_all_states_had_one_lifetime": 0.631}}, "density_of_states_at_the_chemical_potential_per_eV_and_atom_of_the_conductor": 1.22, "the_bulk's_density_of_states": 1.43, "work_function_eV": 3.49, "excess_energy_eV_per_atom": 0.184, "excess_energy_per_nominal_surface_J_m2": 2.4}, "PBEsol": {"lengths_scaled_by": 0.9894, "ballistic_conductance_along": {"[001]": {"in_quanta_of_2e2_over_h_per_nm_of_width": 55.6, "per_area_of_the_cross_section_per_fOhm_m2": 1.46, "the_bulk's_per_fOhm_m2": 1.98, "over_the_bulk's": 0.738, "quanta_with_the_chemical_potential_shifted_by_eV": {"-0.2": 64.9, "-0.1": 59.7, "+0.1": 50.3, "+0.2": 43.2}, "conductivity_over_the_bulk's_if_all_states_had_one_lifetime": 0.601}, "[011]": {"in_quanta_of_2e2_over_h_per_nm_of_width": 51.6, "per_area_of_the_cross_section_per_fOhm_m2": 1.35, "the_bulk's_per_fOhm_m2": 1.91, "over_the_bulk's": 0.707, "quanta_with_the_chemical_potential_shifted_by_eV": {"-0.2": 60.6, "-0.1": 55.6, "+0.1": 46.8, "+0.2": 40.3}, "conductivity_over_the_bulk's_if_all_states_had_one_lifetime": 0.601}}, "density_of_states_at_the_chemical_potential_per_eV_and_atom_of_the_conductor": 1.29, "the_bulk's_density_of_states": 1.44, "work_function_eV": 3.64, "excess_energy_eV_per_atom": 0.193, "excess_energy_per_nominal_surface_J_m2": 2.58}, "RPBE": {"lengths_scaled_by": 1.0061, "ballistic_conductance_along": {"[001]": {"in_quanta_of_2e2_over_h_per_nm_of_width": 54.5, "per_area_of_the_cross_section_per_fOhm_m2": 1.4, "the_bulk's_per_fOhm_m2": 1.89, "over_the_bulk's": 0.741, "quanta_with_the_chemical_potential_shifted_by_eV": {"-0.2": 63.1, "-0.1": 58.0, "+0.1": 49.8, "+0.2": 42.0}, "conductivity_over_the_bulk's_if_all_states_had_one_lifetime": 0.622}, "[011]": {"in_quanta_of_2e2_over_h_per_nm_of_width": 51.0, "per_area_of_the_cross_section_per_fOhm_m2": 1.31, "the_bulk's_per_fOhm_m2": 1.83, "over_the_bulk's": 0.716, "quanta_with_the_chemical_potential_shifted_by_eV": {"-0.2": 58.8, "-0.1": 54.3, "+0.1": 46.8, "+0.2": 39.4}, "conductivity_over_the_bulk's_if_all_states_had_one_lifetime": 0.622}}, "density_of_states_at_the_chemical_potential_per_eV_and_atom_of_the_conductor": 1.32, "the_bulk's_density_of_states": 1.55, "work_function_eV": 3.38, "excess_energy_eV_per_atom": 0.164, "excess_energy_per_nominal_surface_J_m2": 2.12}, "PBEsol+SOC": {"lengths_scaled_by": 0.9894, "ballistic_conductance_along": {"[001]": {"in_quanta_of_2e2_over_h_per_nm_of_width": 55.3, "per_area_of_the_cross_section_per_fOhm_m2": 1.45, "the_bulk's_per_fOhm_m2": 1.97, "over_the_bulk's": 0.734, "quanta_with_the_chemical_potential_shifted_by_eV": {"-0.2": 64.3, "-0.1": 59.3, "+0.1": 49.8, "+0.2": 42.9}, "conductivity_over_the_bulk's_if_all_states_had_one_lifetime": 0.588}, "[011]": {"in_quanta_of_2e2_over_h_per_nm_of_width": 51.2, "per_area_of_the_cross_section_per_fOhm_m2": 1.34, "the_bulk's_per_fOhm_m2": 1.91, "over_the_bulk's": 0.701, "quanta_with_the_chemical_potential_shifted_by_eV": {"-0.2": 60.0, "-0.1": 55.1, "+0.1": 46.2, "+0.2": 39.8}, "conductivity_over_the_bulk's_if_all_states_had_one_lifetime": 0.588}}, "density_of_states_at_the_chemical_potential_per_eV_and_atom_of_the_conductor": 1.3, "the_bulk's_density_of_states": 1.45}}, "agreement_on_the_conductance_per_area": {"[001]": {"range_across_methods_as_percent_of_their_mean": 4, "it_is": "below the bulk's in every method"}, "[011]": {"range_across_methods_as_percent_of_their_mean": 3, "it_is": "below the bulk's in every method"}}, "inside_the_film": {"about": "In r²SCAN. The shares of the conductance along [001] weigh each state by its projections on the atoms' spheres, which favour d orbitals.", "layers": 18, "spacings_of_the_top_layers_in_the_bulk_and_here_A": [[1.66, 1.449], [1.66, 1.652], [1.66, 1.712]], "percent_of_the_conductance_by_layer_from_the_top": [["Nb", 4.3], ["Nb", 3.4], ["Nb", 4.6], ["Nb", 5.9], ["Nb", 5.9], ["Nb", 6.4], ["Nb", 6.7], ["Nb", 6.3], ["Nb", 6.5], ["Nb", 6.5], ["Nb", 6.3], ["Nb", 6.7], ["Nb", 6.4], ["Nb", 5.9], ["Nb", 5.9], ["Nb", 4.6], ["Nb", 3.4], ["Nb", 4.3]], "surface_states": {"about": "States with over three quarters of their weight within 5 Å of the outermost atoms. We haven't tested which of them are topological.", "percent_of_the_conductance": 2, "percent_of_the_atoms_that_lie_there": 44}}, "structure_in_r²SCAN": {"repeat_A": [[3.3199, 0.0, 0.0], [0.0, 3.3199, 0.0]], "currents'_directions": {"[001]": [1.0, 0.0, 0.0], "[011]": [0.707, -0.707, 0.0]}, "atoms_A": [["Nb", 1.66, 1.66, 7.683], ["Nb", 0.0, 0.0, 9.133], ["Nb", 1.66, 1.66, 10.784], ["Nb", 0.0, 0.0, 12.497], ["Nb", 1.66, 1.66, 14.119], ["Nb", 0.0, 0.0, 15.79], ["Nb", 1.66, 1.66, 17.458], ["Nb", 0.0, 0.0, 19.108], ["Nb", 1.66, 1.66, 20.768], ["Nb", 0.0, 0.0, 22.432], ["Nb", 1.66, 1.66, 24.092], ["Nb", 0.0, 0.0, 25.742], ["Nb", 1.66, 1.66, 27.41], ["Nb", 0.0, 0.0, 29.081], ["Nb", 1.66, 1.66, 30.703], ["Nb", 0.0, 0.0, 32.416], ["Nb", 1.66, 1.66, 34.067], ["Nb", 0.0, 0.0, 35.517]]}, "run_times": ["r²SCAN relaxation of a bulk crystal, in VASP, 2 runs (1 atoms): 17 to 34 s each on 16 vCPUs (AMD EPYC).", "r²SCAN bands of a bulk crystal, in VASP (1 atoms): 292 s on 16 vCPUs (Intel Xeon).", "PBEsol relaxation of a bulk crystal, in VASP, 2 runs (1 atoms): 4 to 11 s each on 16 vCPUs (AMD EPYC).", "PBEsol bands of a bulk crystal, in VASP (1 atoms): 96 s on 16 vCPUs (AMD EPYC).", "RPBE relaxation of a bulk crystal, in VASP, 2 runs (1 atoms): 6 to 15 s each on 16 vCPUs (AMD EPYC, Intel Xeon).", "RPBE bands of a bulk crystal, in VASP (1 atoms): 129 s on 16 vCPUs (AMD EPYC).", "PBEsol bands with spin–orbit coupling of a bulk crystal, in VASP (1 atoms): 426 s on 16 vCPUs (AMD EPYC).", "PBEsol relaxation of a film, in VASP, 2 runs (18 atoms): 1,637 to 4,679 s each on 16 vCPUs (AMD EPYC, Intel Xeon).", "r²SCAN relaxation of a film, in VASP (18 atoms): 6,252 s on 16 vCPUs (AMD EPYC).", "r²SCAN single point of a film, in VASP, 2 runs (18 atoms): 4,613 to 4,906 s each on 16 vCPUs (AMD EPYC, Intel Xeon).", "r²SCAN bands of a film, in VASP (18 atoms): 3,203 s on 16 vCPUs (AMD EPYC).", "r²SCAN single point of a bulk crystal, in VASP (1 atoms): 32 s on 16 vCPUs (AMD EPYC).", "PBEsol bands of a film, in VASP (18 atoms): 2,035 s on 16 vCPUs (AMD EPYC).", "PBEsol single point of a bulk crystal, in VASP (1 atoms): 16 s on 16 vCPUs (AMD EPYC).", "RPBE bands of a film, in VASP (18 atoms): 2,000 s on 16 vCPUs (Intel Xeon).", "RPBE single point of a bulk crystal, in VASP (1 atoms): 17 s on 16 vCPUs (AMD EPYC).", "PBEsol bands with spin–orbit coupling of a film, in VASP (18 atoms): 6,736 s on 16 vCPUs (Intel Xeon)."]}